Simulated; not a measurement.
{"formula": "AgCuF4", "space_group": "P2_1/c", "property": "infrared spectrum", "method": {"name": "PBEsol+U (U = 5 eV on Ag and 7 eV on Cu), from the harmonic vibrations at Γ and the Born charges", "program": "dft", "known_error": "In our tests of r²SCAN on 200 measured infrared and Raman lines of 41 crystals, half of the frequencies were within 1.6% and nine in ten within 7%, soft ones worst, but no intensity was compared with a measurement; none of those tests was on a magnet or was in PBEsol+U."}, "notes": ["By symmetry, the optical modes are 6Ag + 6Bg, seen in Raman spectra alone; and 11Au + 10Bu, seen in infrared spectra alone.", "Only a few kinds of bond are examined in naming a mode's motion, so it may also stretch others.", "The magnetic order has less symmetry than the atoms, and the modes are averaged over its domains, so any splitting that it causes is left out.", "The lines are at their harmonic, transverse frequencies. Stability away from Γ wasn't calculated. Intensities are areas, averaged over directions and for a mole of the formula as it's written. A relative one has the largest as 100, and is null where symmetry forbids the line. Brackets give the direction of the field that is absorbed. Only the main shares of the kinetic energy are given.", "The remaining notes are on the crystal's structure and ground state.", "r²SCAN can choose the wrong magnetic order, or give one to a crystal that really has none."], "caution": "Some of these results are doubtful; see the notes after them.", "structure": {"cell": {"a": 5.592, "b": 5.127, "c": 5.709, "beta": 107.51}, "sites": [["Ag", "2a", 0, 0, 0], ["Cu", "2d", 0.5, 0, 0.5], ["F", "4e", 0.1898, 0.1708, 0.4346], ["F", "4e", 0.3532, 0.6864, 0.7015]], "relaxed_in": "r²SCAN", "starting_structure": "a calculated one, made by putting other elements into a structure from the Materials Project or the Crystallography Open Database and relaxing it with the learned potential PET-OMat"}, "values": {"infrared_active_lines": 21, "strongest_line_cm-1": 507, "its_intensity_km_per_mol": 258, "total_intensity_km_per_mol": 1343, "highest_polar_longitudinal_frequency_cm-1": 556, "lines": [{"frequency_cm-1": 54, "symmetry": "Ag", "relative_intensity": null, "raman_active": true, "kinetic_energy": "F 100%"}, {"frequency_cm-1": 79, "symmetry": "Bu (⊥ b)", "relative_intensity": 2, "raman_active": false, "kinetic_energy": "Ag 55%, F 28%, Cu 17%"}, {"frequency_cm-1": 79, "symmetry": "Au (∥ b)", "relative_intensity": 1, "raman_active": false, "kinetic_energy": "Ag 67%, F 17%, Cu 16%"}, {"frequency_cm-1": 96, "symmetry": "Au (∥ b)", "relative_intensity": 0, "raman_active": false, "kinetic_energy": "Ag 51%, Cu 35%"}, {"frequency_cm-1": 100, "symmetry": "Bu (⊥ b)", "relative_intensity": 0, "raman_active": false, "kinetic_energy": "Cu 57%, Ag 32%"}, {"frequency_cm-1": 111, "symmetry": "Au (∥ b)", "relative_intensity": 1, "raman_active": false, "kinetic_energy": "Cu 55%, Ag 30%, F 15%"}, {"frequency_cm-1": 116, "symmetry": "Bg", "relative_intensity": null, "raman_active": true, "kinetic_energy": "F 100%"}, {"frequency_cm-1": 125, "symmetry": "Ag", "relative_intensity": null, "raman_active": true, "kinetic_energy": "F 100%"}, {"frequency_cm-1": 131, "symmetry": "Bu (⊥ b)", "relative_intensity": 13, "raman_active": false, "kinetic_energy": "F 75%, Cu 16%"}, {"frequency_cm-1": 146, "symmetry": "Au (∥ b)", "relative_intensity": 6, "raman_active": false, "kinetic_energy": "F 85%"}, {"frequency_cm-1": 167, "symmetry": "Bg", "relative_intensity": null, "raman_active": true, "kinetic_energy": "F 100%"}, {"frequency_cm-1": 175, "symmetry": "Au (∥ b)", "relative_intensity": 23, "raman_active": false, "kinetic_energy": "F 61%, Cu 29%"}, {"frequency_cm-1": 176, "symmetry": "Bu (⊥ b)", "relative_intensity": 10, "raman_active": false, "kinetic_energy": "F 66%, Cu 27%"}, {"frequency_cm-1": 184, "symmetry": "Au (∥ b)", "relative_intensity": 1, "raman_active": false, "kinetic_energy": "F 44%, Cu 32%, Ag 24%"}, {"frequency_cm-1": 184, "symmetry": "Bu (⊥ b)", "relative_intensity": 16, "raman_active": false, "kinetic_energy": "Ag 37%, F 37%, Cu 26%"}, {"frequency_cm-1": 201, "symmetry": "Bg", "relative_intensity": null, "raman_active": true, "kinetic_energy": "F 100%"}, {"frequency_cm-1": 210, "symmetry": "Au (∥ b)", "relative_intensity": 4, "raman_active": false, "kinetic_energy": "F 50%, Ag 26%, Cu 24%"}, {"frequency_cm-1": 210, "symmetry": "Ag", "relative_intensity": null, "raman_active": true, "kinetic_energy": "F 100%"}, {"frequency_cm-1": 221, "symmetry": "Bu (⊥ b)", "relative_intensity": 20, "raman_active": false, "kinetic_energy": "F 49%, Ag 30%, Cu 21%"}, {"frequency_cm-1": 291, "symmetry": "Ag", "relative_intensity": null, "raman_active": true, "kinetic_energy": "F 100%", "motion": "stretches Cu–F"}, {"frequency_cm-1": 292, "symmetry": "Bg", "relative_intensity": null, "raman_active": true, "kinetic_energy": "F 100%"}, {"frequency_cm-1": 319, "symmetry": "Bu (⊥ b)", "relative_intensity": 8, "raman_active": false, "kinetic_energy": "F 45%, Cu 33%, Ag 22%"}, {"frequency_cm-1": 322, "symmetry": "Ag", "relative_intensity": null, "raman_active": true, "kinetic_energy": "F 100%"}, {"frequency_cm-1": 335, "symmetry": "Au (∥ b)", "relative_intensity": 7, "raman_active": false, "kinetic_energy": "F 53%, Cu 30%, Ag 17%"}, {"frequency_cm-1": 374, "symmetry": "Bu (⊥ b)", "relative_intensity": 92, "raman_active": false, "kinetic_energy": "F 76%, Ag 15%"}, {"frequency_cm-1": 375, "symmetry": "Au (∥ b)", "relative_intensity": 21, "raman_active": false, "kinetic_energy": "F 77%, Ag 16%"}, {"frequency_cm-1": 397, "symmetry": "Bg", "relative_intensity": null, "raman_active": true, "kinetic_energy": "F 100%", "motion": "stretches Cu–F"}, {"frequency_cm-1": 433, "symmetry": "Bu (⊥ b)", "relative_intensity": 88, "raman_active": false, "kinetic_energy": "F 69%, Cu 31%", "motion": "stretches Cu–F"}, {"frequency_cm-1": 435, "symmetry": "Au (∥ b)", "relative_intensity": 24, "raman_active": false, "kinetic_energy": "F 71%, Cu 28%", "motion": "stretches Cu–F"}, {"frequency_cm-1": 477, "symmetry": "Ag", "relative_intensity": null, "raman_active": true, "kinetic_energy": "F 100%", "motion": "stretches Cu–F"}, {"frequency_cm-1": 491, "symmetry": "Bg", "relative_intensity": null, "raman_active": true, "kinetic_energy": "F 100%", "motion": "stretches Cu–F"}, {"frequency_cm-1": 507, "symmetry": "Au (∥ b)", "relative_intensity": 80, "raman_active": false, "kinetic_energy": "F 82%", "motion": "stretches Cu–F"}, {"frequency_cm-1": 507, "symmetry": "Bu (⊥ b)", "relative_intensity": 100, "raman_active": false, "kinetic_energy": "F 83%", "motion": "stretches Cu–F"}]}, "ground_state": {"method": "r²SCAN", "program": "dft", "energy_above_hull_meV_per_atom": 12, "magnetic_order": "antiferromagnetic", "kind_of_order_is_decided_in_this_method": false}, "notes_on_the_results": {"notes": ["In r²SCAN the gap is under 0.3 eV, so the crystal was relaxed again in PBEsol+U, with a U of 5 eV on Ag and 7 eV on Cu. These results are for that crystal, and the structure that is given is the one from which it began. The new cell is 2.7% larger, and its gap on the k-mesh is 1.65 eV.", "The second strongest line, at 374 cm⁻¹, is 92% as strong as the strongest, so a small error could make them change places.", "The Born charges, as means over directions and each element's atoms, are 2.19 for Ag, 2.28 for Cu and −1.12 for F. A line's dipole needn't follow from the mean Born charges, since their principal values run from 1.54 to 2.70 for Ag and from −2.02 to −0.51 for F.", "The remaining notes are on the crystal's structure and ground state.", "The magnetic order is undecided, since a last start reached a state below the one that is given, and no other orders were tried there.", "Relaxed from the opposed order's symmetrised structure and larger moments, the crystal reaches a state with parallel spins that lies 33 meV per Ag or Cu atom below the state that is given.", "Without a U, the gap in r²SCAN of a compound with moments on an open d shell can be several times too narrow."]}, "run_times": {"this_property": ["PBEsol+U single point, 4 runs (24 atoms, spin-polarised): from 12 s (18 k-points, light settings) to 28 s (32 k-points) on 4 vCPUs (AMD EPYC), summing to 73 s.", "PBEsol+U single point (24 atoms, 120 k-points, spin-polarised): 26 s on 16 vCPUs (Intel Xeon).", "PBEsol+U search for the lowest filling of the orbitals, 2 runs (24 atoms, 12 k-points, spin-polarised, light settings): 21 to 84 s each on 4 vCPUs (AMD EPYC).", "PBEsol+U relaxation (24 atoms, 32 k-points, spin-polarised, 8 steps): 22 s on 16 vCPUs (AMD EPYC).", "PBEsol+U single point with band energies, 3 runs (24 atoms, 120 k-points, spin-polarised): from 35 s (bands at 24 k-points) to 52 s (bands at 81 k-points) on 16 vCPUs (AMD EPYC), summing to 2.2 min.", "PBEsol+U DFPT Γ-point phonons, permittivity and Born charges with their ground state (24 atoms, 48 k-points, further k-points of its own for the field's response, spin-polarised): 5.4 min on 16 vCPUs (AMD EPYC).", "Together these used 2.4 vCPU-hours."]}}